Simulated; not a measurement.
{"material": "amorphous SiO₂/largely crystalline HfO₂ with an oxide layer of 50% Al and 50% Sn", "family": "dipole layers between amorphous silica and largely crystalline hafnia", "design": {"dopant": "Al", "codopant": "Sn", "share": 50}, "added_cations_1e14_per_cm2": {"Al": 3.63, "Sn": 3.63}, "method": "Learned potentials made this structure. NEP89 quenched the two films, and PET-MAD relaxed them, and then, with every mass set to 25 u, melted the middle of the stack at 5000 K, held it at 3200 K for 4.5 ps, cooled it to 1400 K in 9 ps and then to 100 K, and relaxed it. r²SCAN at 500 eV (PAW, Γ point, dipole correction) then relaxed it for up to 12 steps, towards 0.12 eV/Å. Atoms tagged 0 stayed where the potentials put them, and those tagged 2 moved as one body. The undoped stacks' and crystalline oxides' values were calculated beforehand in the DFT code, with the same PAW files. A threshold shift is the vacuum step of a blank, which is the same stack with a layer of HfO₂, less this stack's.", "check_against_measurements": "This method missed its check: for six elements, differences between mean shifts were 0.32 V off, where 0.25 was allowed and predicting no change gives 0.44. That supports a large change's direction, and not its size. The other quantities are unchecked. Measured with Al alone, in other stacks: +40 mV for each 10¹⁴/cm² (Suarez-Segovia et al., IEEE Electron Device Letters), and +0.12 V for 0.56 nm of its oxide (Zheng et al., IEEE Transactions on Electron Devices, 2022). No measured shift was compared for Sn.", "limits": "There is no silicon channel, gate metal or fixed charge, and the layer was put at the interface by hand. The potentials have no explicit long-range electrostatics. PET-MAD's energies favour large dipoles more than r²SCAN's do, so it probably exaggerates differences between layers. The slab's free faces can set its gap. The melt's height is fixed by an assumed volume for each oxide, which the added thickness mostly repeats.", "note": "This is one small glass. Its step scatters from glass to glass by 0.6 to 1.2 V, depending on the layer, so only the mean of many is a prediction. A state's shares are as the DFT code divides it among the atoms, and another division would give other shares.", "zero_of_the_shifts": "The blank only adds HfO₂ to HfO₂, which should shift nothing, yet its vacuum step lies 0.26 ± 0.05 V from that of the stack with no layer, for an unknown cause. So the zero of these shifts is unsure by about that much, and those from the blank were mostly more negative than the measured ones.", "threshold_shift_of_all_cells_V": {"mean": 0.034, "standard_error": 0.079, "cells": 118, "mean_from_the_stack_with_no_layer": 0.298}, "r2SCAN": {"vacuum_step_hafnia_less_silica_eV": -1.351, "slab_gap_eV": 2.756, "highest_filled_state_shares": {"O": 0.96, "Si": 0.0, "Hf": 0.04, "Sn": 0.0, "Al": 0.0}, "lowest_empty_state_shares": {"O": 0.56, "Si": 0.01, "Hf": 0.08, "Sn": 0.34, "Al": 0.01}, "threshold_shift_V": -0.111, "largest_force_left_eV_per_angstrom": 0.108, "dopants": {"Al": {"effective_coordination_number": 3.97, "oxygen_bond_angstrom": 1.754, "share_of_its_oxygens_on_Si": 0.27, "share_of_its_oxygens_on_Hf": 0.67}, "Sn": {"effective_coordination_number": 4.58, "oxygen_bond_angstrom": 2.01, "share_of_its_oxygens_on_Si": 0.32, "share_of_its_oxygens_on_Hf": 0.63}}, "Si_O_Si_bridges": 42, "oxygens_on_one_Si": 12, "O_O_bonds": 0}, "structure_from_the_learned_potentials": {"cell_angstrom": [10.5, 10.5, 29.0], "elements": "O Si O O O O O O O O O O O Si Si Si O O Si Si O O O O Si Si O Si Si O Si O Si O O O O Si O Si Si O O O Si O O O O O Si O O O O O O O Si O Si O Si O O Si Si Si Si O O O Hf O O Hf Hf O O O O O O O O O O O O Hf O O O Hf O Hf O O O O O O Hf O Hf O O Hf Hf Hf O O Hf O O O Hf Hf O O O O Hf O Hf Hf O Hf O Hf O Hf O O Hf Hf O O O Hf O O O Hf Sn O Sn Sn O Al O Al O O O O O Al O O Al O O O O Sn", "tags": "0110011100010000110011011111000110010011100000101001011000011110001100111112112222211121222111121121222111221121222211221121212211222112221112121111111111111111111111", "positions_angstrom": [[9.02, 7.674, 6.136], [8.711, 8.627, 12.179], [3.464, 7.872, 11.047], [6.569, 7.898, 8.746], [5.704, 0.952, 7.788], [1.9, 0.311, 12.624], [7.084, 4.907, 12.34], [2.137, 1.513, 10.153], [7.184, 9.766, 6.198], [5.627, 4.313, 5.57], [6.888, 3.154, 7.455], [2.866, 4.194, 14.217], [9.786, 10.264, 6.096], [10.114, 6.482, 6.474], [3.222, 9.884, 6.416], [6.782, 3.162, 5.827], [8.461, 7.32, 13.144], [1.219, 6.376, 15.646], [4.653, 4.762, 6.836], [9.652, 3.538, 6.111], [5.62, 5.966, 10.366], [1.085, 6.827, 10.661], [3.261, 10.345, 7.968], [5.722, 2.337, 9.853], [5.709, 5.632, 11.935], [2.18, 7.803, 9.939], [1.822, 9.38, 9.755], [1.384, 5.401, 16.892], [9.175, 4.836, 8.733], [6.327, 1.685, 5.336], [5.993, 0.391, 6.264], [6.701, 10.251, 9.922], [2.85, 1.085, 11.581], [0.166, 2.249, 5.969], [3.303, 5.57, 6.411], [10.332, 5.504, 12.566], [5.41, 5.811, 7.802], [2.508, 6.942, 6.828], [4.165, 0.357, 10.828], [5.697, 0.868, 10.586], [7.596, 8.99, 9.38], [2.224, 7.022, 8.421], [3.272, 8.268, 6.336], [9.987, 6.098, 8.066], [8.67, 9.215, 6.627], [1.891, 0.118, 5.795], [8.371, 8.318, 10.64], [4.352, 3.371, 7.672], [10.141, 9.263, 12.456], [10.084, 5.055, 5.664], [0.534, 0.724, 6.499], [10.059, 4.612, 10.111], [1.067, 7.062, 6.117], [3.366, 2.404, 12.338], [6.231, 1.152, 12.079], [8.748, 9.251, 8.248], [8.274, 3.358, 5.255], [9.363, 3.619, 7.694], [5.638, 2.512, 8.261], [4.467, 4.695, 12.252], [6.252, 10.407, 13.099], [5.478, 7.064, 12.667], [0.598, 5.353, 11.168], [4.597, 10.316, 5.696], [0.81, 0.624, 8.128], [6.348, 6.304, 9.002], [3.089, 3.973, 12.606], [4.172, 8.048, 12.531], [2.168, 0.381, 9.018], [7.698, 5.417, 8.997], [7.591, 9.6, 12.81], [1.915, 4.464, 11.589], [8.193, 10.444, 16.063], [1.176, 1.449, 15.347], [6.925, 8.694, 15.517], [1.924, 0.807, 23.312], [1.934, 0.061, 19.692], [7.291, 8.884, 20.171], [3.673, 7.206, 23.744], [3.673, 10.013, 23.685], [7.172, 10.015, 23.692], [7.175, 1.956, 23.743], [3.674, 4.763, 23.69], [0.428, 4.084, 17.016], [7.222, 0.922, 19.595], [4.242, 6.332, 19.07], [8.914, 4.81, 21.736], [1.438, 6.135, 18.356], [8.923, 7.531, 21.929], [8.923, 0.809, 23.315], [5.422, 10.058, 21.731], [9.184, 6.641, 18.63], [0.129, 3.865, 19.898], [5.52, 10.273, 19.673], [0.234, 9.002, 20.082], [1.924, 6.058, 23.317], [6.991, 6.045, 19.756], [3.425, 7.429, 16.589], [8.913, 10.058, 21.731], [1.65, 9.369, 15.262], [7.172, 4.766, 23.698], [5.423, 4.81, 21.736], [5.425, 0.808, 23.316], [9.131, 3.655, 14.518], [5.306, 4.805, 19.591], [3.462, 8.8, 20.114], [3.674, 1.954, 23.742], [0.175, 3.394, 22.217], [10.05, 2.601, 15.813], [2.828, 7.57, 18.662], [1.921, 4.805, 21.734], [8.09, 4.253, 17.622], [3.676, 8.643, 22.214], [1.925, 2.279, 21.925], [5.424, 7.531, 21.931], [1.921, 10.054, 21.729], [2.458, 0.433, 16.493], [8.817, 4.958, 19.528], [0.172, 10.013, 23.682], [0.175, 7.206, 23.742], [8.849, 1.679, 17.145], [8.553, 9.45, 17.858], [0.174, 8.643, 22.213], [1.994, 1.704, 18.066], [7.174, 3.399, 22.22], [9.182, 10.26, 19.676], [7.175, 7.207, 23.745], [3.675, 3.394, 22.216], [0.141, 1.039, 19.714], [0.41, 10.303, 13.961], [0.176, 1.954, 23.742], [8.922, 6.06, 23.32], [5.426, 2.281, 21.931], [3.949, 1.914, 15.86], [7.492, 7.651, 18.623], [5.425, 6.059, 23.32], [8.924, 2.282, 21.929], [0.173, 4.764, 23.688], [3.885, 0.791, 19.605], [7.149, 2.453, 18.232], [3.54, 3.686, 20.012], [1.924, 7.528, 21.927], [5.926, 4.418, 15.363], [7.173, 8.648, 22.217], [4.113, 3.88, 15.739], [3.155, 7.651, 13.712], [5.241, 8.188, 16.425], [1.851, 3.507, 18.942], [9.343, 0.942, 14.693], [5.29, 0.828, 15.798], [5.611, 8.84, 18.243], [7.132, 5.175, 16.398], [4.907, 9.487, 12.963], [5.49, 3.589, 17.955], [4.261, 9.93, 15.969], [8.21, 6.06, 15.276], [2.117, 9.516, 17.954], [8.293, 7.764, 14.853], [2.834, 4.526, 17.114], [9.435, 9.018, 15.198], [2.273, 7.706, 15.184], [7.226, 3.549, 20.028], [6.382, 6.612, 17.129], [6.408, 0.891, 17.095], [6.46, 0.596, 14.56], [8.647, 5.208, 13.437]]}, "structure_after_r2SCAN": {"cell_angstrom": [10.5, 10.5, 29.0], "elements": "O Si O O O O O O O O O O O Si Si Si O O Si Si O O O O Si Si O Si Si O Si O Si O O O O Si O Si Si O O O Si O O O O O Si O O O O O O O Si O Si O Si O O Si Si Si Si O O O Hf O O Hf Hf O O O O O O O O O O O O Hf O O O Hf O Hf O O O O O O Hf O Hf O O Hf Hf Hf O O Hf O O O Hf Hf O O O O Hf O Hf Hf O Hf O Hf O Hf O O Hf Hf O O O Hf O O O Hf Sn O Sn Sn O Al O Al O O O O O Al O O Al O O O O Sn", "tags": "0110011100010000110011011111000110010011100000101001011000011110001100111112112222211121222111121121222111221121222211221121212211222112221112121111111111111111111111", "positions_angstrom": [[9.02, 7.674, 6.136], [8.674, 8.572, 12.131], [3.492, 7.834, 10.982], [6.569, 7.898, 8.746], [5.704, 0.952, 7.788], [1.835, 0.275, 12.558], [7.087, 4.851, 12.276], [2.143, 1.529, 10.137], [7.184, 9.766, 6.198], [5.627, 4.313, 5.57], [6.888, 3.154, 7.455], [2.929, 4.222, 14.214], [9.786, 10.264, 6.096], [10.114, 6.482, 6.474], [3.222, 9.884, 6.416], [6.782, 3.162, 5.827], [8.41, 7.268, 13.082], [1.04, 6.308, 15.474], [4.653, 4.762, 6.836], [9.652, 3.538, 6.111], [5.621, 5.988, 10.366], [1.101, 6.811, 10.661], [3.261, 10.345, 7.968], [5.723, 2.337, 9.85], [5.695, 5.563, 11.911], [2.18, 7.796, 9.922], [1.827, 9.378, 9.758], [1.215, 5.367, 16.747], [9.175, 4.836, 8.733], [6.327, 1.685, 5.336], [5.993, 0.391, 6.264], [6.704, 10.252, 9.909], [2.825, 1.068, 11.568], [0.166, 2.249, 5.969], [3.303, 5.57, 6.411], [10.337, 5.511, 12.55], [5.41, 5.811, 7.802], [2.508, 6.942, 6.828], [4.151, 0.356, 10.807], [5.684, 0.861, 10.562], [7.586, 8.99, 9.362], [2.224, 7.022, 8.421], [3.272, 8.268, 6.336], [9.987, 6.098, 8.066], [8.67, 9.215, 6.627], [1.891, 0.118, 5.795], [8.337, 8.266, 10.602], [4.352, 3.371, 7.672], [10.11, 9.194, 12.38], [10.084, 5.055, 5.664], [0.534, 0.724, 6.499], [10.066, 4.604, 10.106], [1.067, 7.062, 6.117], [3.322, 2.35, 12.393], [6.214, 1.127, 12.058], [8.748, 9.251, 8.248], [8.274, 3.358, 5.255], [9.363, 3.619, 7.694], [5.638, 2.512, 8.261], [4.477, 4.581, 12.144], [6.217, 10.35, 13.032], [5.418, 6.958, 12.706], [0.62, 5.336, 11.159], [4.597, 10.316, 5.696], [0.81, 0.624, 8.128], [6.348, 6.304, 9.002], [3.094, 3.936, 12.615], [4.147, 7.98, 12.478], [2.168, 0.381, 9.018], [7.698, 5.417, 8.997], [7.568, 9.56, 12.767], [1.911, 4.427, 11.601], [8.027, 10.384, 15.954], [1.05, 1.414, 15.221], [6.788, 8.609, 15.394], [1.651, 0.773, 23.16], [1.675, 0.017, 19.544], [7.009, 8.841, 20.017], [3.4, 7.172, 23.592], [3.4, 9.979, 23.532], [6.899, 9.981, 23.54], [6.902, 1.922, 23.59], [3.401, 4.73, 23.538], [0.248, 4.051, 16.924], [6.976, 0.884, 19.472], [4.031, 6.274, 18.92], [8.641, 4.776, 21.584], [1.237, 6.155, 18.178], [8.65, 7.498, 21.776], [8.65, 0.776, 23.162], [5.149, 10.024, 21.579], [8.925, 6.592, 18.482], [-0.128, 3.826, 19.757], [5.275, 10.217, 19.503], [-0.032, 8.973, 19.928], [1.651, 6.024, 23.164], [6.737, 6.0, 19.617], [3.25, 7.362, 16.434], [8.64, 10.025, 21.578], [1.512, 9.306, 15.132], [6.899, 4.732, 23.546], [5.15, 4.776, 21.583], [5.152, 0.775, 23.164], [9.103, 3.605, 14.42], [5.055, 4.744, 19.454], [3.215, 8.76, 19.973], [3.401, 1.92, 23.59], [-0.098, 3.361, 22.064], [9.912, 2.512, 15.739], [2.652, 7.553, 18.487], [1.648, 4.772, 21.582], [7.892, 4.179, 17.501], [3.403, 8.61, 22.061], [1.652, 2.246, 21.773], [5.151, 7.497, 21.779], [1.648, 10.021, 21.577], [2.316, 0.388, 16.366], [8.567, 4.923, 19.389], [-0.101, 9.98, 23.53], [-0.098, 7.172, 23.59], [8.635, 1.618, 17.045], [8.305, 9.382, 17.744], [-0.099, 8.609, 22.06], [1.745, 1.659, 17.917], [6.901, 3.366, 22.067], [8.926, 10.236, 19.537], [6.902, 7.174, 23.593], [3.402, 3.361, 22.064], [-0.109, 1.009, 19.556], [0.309, 10.287, 13.868], [-0.097, 1.921, 23.589], [8.65, 6.026, 23.167], [5.153, 2.248, 21.778], [3.8, 1.857, 15.772], [7.224, 7.591, 18.482], [5.152, 6.025, 23.168], [8.651, 2.249, 21.776], [-0.1, 4.73, 23.535], [3.645, 0.738, 19.426], [6.925, 2.389, 18.09], [3.278, 3.646, 19.857], [1.651, 7.495, 21.775], [5.884, 4.287, 15.23], [6.9, 8.615, 22.064], [4.09, 3.824, 15.81], [3.084, 7.622, 13.624], [5.061, 8.115, 16.227], [1.589, 3.462, 18.785], [9.206, 0.895, 14.608], [5.122, 0.76, 15.673], [5.32, 8.747, 18.082], [7.022, 5.125, 16.255], [4.893, 9.414, 12.884], [5.223, 3.535, 17.758], [4.102, 9.862, 15.804], [8.15, 6.004, 15.2], [1.917, 9.48, 17.801], [8.196, 7.709, 14.787], [2.635, 4.471, 17.011], [9.308, 8.981, 15.13], [2.11, 7.632, 15.034], [6.944, 3.504, 19.866], [6.181, 6.534, 16.948], [6.18, 0.81, 17.016], [6.367, 0.526, 14.506], [8.642, 5.173, 13.369]]}, "run_times": ["melt and quench of 2 cells with the learned potential PET-MAD, 64 runs (166 atoms): 2,218 to 4,771 s each on 4 vCPUs (AMD EPYC, Intel Xeon).", "r²SCAN relaxation, 128 runs (166 atoms): 93 to 1,556 s each on 16 vCPUs (AMD EPYC, Intel Xeon).", "HSE06 single point, 4 runs (166 atoms): 420 to 564 s each on 16 vCPUs (AMD EPYC)."]}